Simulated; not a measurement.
{"formula": "Ra2AmSbO6", "space_group": "R-3m", "property": "orbital make-up of the electronic states", "method": {"name": "r²SCAN, with Löwdin's projections of the states", "program": "our DFT code", "known_error": "In our tests on 61 crystals, our DFT code and VASP agreed within 0.05 eV on a centre and 1 point on a share nine times in ten, but another choice of orbitals often changes a share by 10 to 60% of itself, and typically moves a centre by 0.1 eV, or by 0.3 for an early metal's d and 0.7 for a metal's p."}, "notes": ["Our DFT code projects the states on free atoms' orbitals, made orthogonal by Löwdin's method, and our own script averages over energy, so counts and shares are approximate.", "A shell's centre is the mean energy of the middle 80% of its filled states, over all its element's atoms, and its marks are the means around their 10% and 90% points. Its count includes its share of the bonds, so a formally empty shell has one too.", "What a shell has below the lowest energy that is counted, as in the 2s bands of N, O and F, is left out, so its count can be short.", "Energies are from the valence-band top, and states are counted down to −12 eV, or −17 for Sb 5s. A shell may have gaps between its marks, so its centre is a mean and needn't be a level. Weight in a distant band can pull a mark far out, and the centre too.", "In reality the 5f states of Am are much changed by spin–orbit coupling and by correlation, which are left out, so their figures are only a rough guide.", "The shares of the highest filled and the lowest empty state are means over any states that are degenerate with them. Those within 0.3 eV can differ, since a flatter band nearby can outweigh that state.", "The rest of the states lies in shells that aren't named, such as most elements' outer s, or in no orbital, as between the atoms. Most metals' empty p shells aren't projected on, so their neighbours' counts and shares take in part of that weight.", "The empty d shell of Ra is projected on for the shares, and not for the counts.", "The d shells of Ra and Am are wide enough to take in part of the neighbours' states, so their weight in the filled states can be too high.", "These states are calculated without spin–orbit coupling, which would split Sb 5p.", "The remaining notes are on the crystal's structure and ground state.", "Nearly all the compounds of Am and Ra from which the hull is built are copies of like elements' compounds, so a missing competing phase is likelier than usual.", "A partly filled 5f shell has several states in r²SCAN, and a calculation can end in one that is up to 0.1 eV per atom above the lowest, with another gap and another ranking of the magnetic orders. In our tests against measurement, r²SCAN bound trivalent americium too weakly, by about 0.8 eV for each Am atom, and tetravalent by 0.4. So it can make americium divalent where it really isn't.", "The ground state's moments on americium are the spins alone, without the orbital moments that spin–orbit coupling brings. In trivalent americium, the usual kind, the orbital moment cancels the spin, so americium may really have no moment.", "r²SCAN puts the filled 5f levels of americium too high and the empty ones too low, so the real gap may be much wider than r²SCAN's, as it was by 1.5 to 2 eV in our tests of three dioxides.", "The ground state's two gaps alone don't show whether spin–orbit coupling has inverted the bands.", "With spin–orbit coupling a gap in r²SCAN is usually too narrow, unless the bands are inverted, so it needn't be nearer the real one than the gap without.", "r²SCAN can choose the wrong magnetic order, or give one to a crystal that really has none."], "caution": "The crystal's structure or ground state is in some doubt; see the notes after the results.", "values": {"filled_shells": {"Am 6d": {"electrons_per_atom": 1.5, "centre_eV": -5.0, "lower_mark_eV": -10.6, "upper_mark_eV": -3.4}, "Am 5f": {"electrons_per_atom": 6.3, "centre_eV": -0.87, "lower_mark_eV": -3.2, "upper_mark_eV": -0.2}, "Sb 5s": {"electrons_per_atom": 0.7, "centre_eV": -9.39, "lower_mark_eV": -9.6, "upper_mark_eV": -8.9}, "Sb 5p": {"electrons_per_atom": 1.1, "centre_eV": -6.17, "lower_mark_eV": -6.7, "upper_mark_eV": -5.4}, "O 2p": {"electrons_per_atom": 5.1, "centre_eV": -3.89, "lower_mark_eV": -6.6, "upper_mark_eV": -2.7}}, "shares_within_0.3_eV_of_the_valence_band_top_percent": {"Am 5f": 84, "O 2p": 13, "Ra 6d": 1, "Sb 5p": 1, "the rest": 2}, "shares_within_0.3_eV_of_the_conduction_band_bottom_percent": {"Am 5f": 88, "O 2p": 5, "Sb 5s": 2, "Ra 6d": 1, "Sb 5p": 1, "the rest": 3}, "shares_of_the_highest_filled_state_percent": {"Am 5f": 78, "O 2p": 20, "Ra 6d": 1, "the rest": 2}, "shares_of_the_lowest_empty_state_percent": {"Am 5f": 91, "Sb 5s": 4, "O 2p": 2, "the rest": 3}, "other_spins_edge_below_the_valence_band_top_eV": 2.35, "other_spins_edge_above_the_conduction_band_bottom_eV": 1.72, "top_and_bottom_have_opposite_spins": false}, "structure": {"cell": {"a": 6.132, "c": 14.922}, "sites": [["Ra", "6c", 0, 0, 0.2503], ["Am", "3a", 0, 0, 0], ["Sb", "3b", 0, 0, 0.5], ["O", "18h", 0.1543, 0.8457, 0.5775]], "relaxed_in": "r²SCAN", "starting_structure": "a guess, made by putting other elements into another crystal's structure, with its cell estimated from like compounds, by learned potentials and a fit to DFT's volumes"}, "ground_state": {"method": "r²SCAN", "program": "our DFT code", "energy_above_hull_meV_per_atom": 0, "magnetic_order": "ferromagnetic", "kind_of_order_is_decided_in_this_method": false}, "notes_on_the_results": {"notes": ["The remaining notes are on the crystal's structure and ground state.", "The crystal's structure is within 0.1 Å of space group Fm-3m.", "The crystal's relaxation began in space group R-3 with 10 atoms in the primitive cell, and ended within 0.03 Å of the higher symmetry of space group R-3m.", "The magnetic order is undecided, since the lowest states are too close to rank with confidence.", "The gap depends on the order: in r²SCAN and on the same k-points, another state, with opposed spins and no net moment, has a gap that is 0.23 eV wider."]}, "run_times": {"this_property": ["Our DFT code, r²SCAN single point with density of states, 2 runs (10 atoms, 6×6×6 k-mesh, 11×11×11 k-mesh for the density of states, spin-polarised): 52 to 75 s each on 16 vCPUs (Intel Xeon).", "Of these, the runs added for the analysis of the shells (methods run: r²SCAN) used 20 vCPU-minutes.", "Of these, the runs added for the analysis of the band edges (methods run: r²SCAN) used 14 vCPU-minutes.", "A calculation may also rest on runs that weren't added for it."]}}